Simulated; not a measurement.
{"formula": "Ba5Si3", "space_group": "P4/ncc", "property": "surface energy and work function", "of": {"face": "(0 0 1)", "termination": "Si, with 4 Ba at 1.65 Å beneath it as cut"}, "method": {"name": "r²SCAN on a slab", "program": "dft", "known_error": "In our r²SCAN tests on four faces of Fe and Ni, work functions were 0.25 to 1.0 eV too low, and Fe's mean surface energy matched measurement; other magnets' are untested."}, "notes": ["The slab was started in the crystal's magnetic order, and no other was tried at the face.", "The surface stress is rough: in our test on one face of a metal, it went from 0.8 to 1.9 N/m with the mesh and the thickness.", "The cut breaks 11.0 Ba–Si (3.54 Å) and 5.5 Ba–Ba (3.99 Å) bonds per nm², for the two new faces together.", "The slab is bare and stoichiometric. A learned potential (PET-OMat) chose its cut and starting positions, from which r²SCAN relaxed it. A reconstruction may have been missed, and no other thickness was tried."], "caution": "The crystal's structure or ground state is in some doubt; see the notes after the results.", "values": {"surface_energy_J_per_m2": 0.53, "work_function_eV": 3.03, "tensile_surface_stress_averaged_over_directions_N_per_m": -0.2, "outer_atoms_move_out_from_slab_middle_A": {"Si": -0.77}}, "structure": {"origin_choice": 2, "cell": {"a": 8.51, "c": 16.574}, "sites": [["Ba", "4c", 0.25, 0.25, 0.2166], ["Ba", "16g", 0.0515, 0.5813, 0.1096], ["Si", "4c", 0.25, 0.25, 0.0099], ["Si", "8f", 0.1486, 0.8514, 0.25]], "relaxed_in": "r²SCAN", "starting_structure": "a measured one from the Crystallography Open Database", "slab": {"atoms": 32, "thickness_A": 16.6, "surface_cell": {"a": 8.51, "b": 8.51, "gamma": 90.0}}}, "ground_state": {"method": "r²SCAN", "program": "dft", "energy_above_hull_meV_per_atom": 13, "magnetic_order": "ferromagnetic", "kind_of_order_is_decided_in_this_method": false}, "notes_on_the_results": {"notes": ["The remaining notes are on the crystal's structure and ground state.", "Learned potentials relaxed some other structures of this formula and put them higher, and DFT didn't calculate them, so one may still be lower.", "DFT often gives a metal weak moments that the real one lacks, so this one's may not be real."]}, "run_times": {"this_property": ["The learned potential PET-OMat, first guess at the structure, which DFT may not use (32 atoms): 8 s on 4 vCPUs (AMD EPYC).", "The learned potential PET-OMat, screening and relaxations of candidate slabs, 4 runs: from 71 s (at most 96 atoms, 1 face) to 4.8 min (at most 96 atoms, 12 faces) on 16 vCPUs, summing to 9.1 min.", "r²SCAN relaxation in a fixed cell, 4 runs (spin-polarised, cell with vacuum): from 53 s (32 atoms, 25 k-points, 4 steps) to 8.3 min (64 atoms, 15 k-points, 11 steps) on 16 vCPUs (AMD EPYC), summing to 22 min.", "r²SCAN single point, 7 runs (spin-polarised): from 50 s (32 atoms, 49 k-points, cell with vacuum) to 5.6 min (96 atoms, 15 k-points, cell with vacuum) on 16 vCPUs (AMD EPYC), summing to 21 min.", "Together these used 14 vCPU-hours.", "These runs were for 4 cuts of its faces together."]}}